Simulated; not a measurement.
{"property": "formation energy and charge levels of a defect in a 2D semiconductor or insulator", "host": "monolayer MoTe₂ (2H)", "formula": "MoTe2", "defect": "Zn on a site of Te", "symbol": "Zn_Te", "series": ["Atoms on a site of Te, in monolayer MoTe₂, with what is put in changing", "Monolayers with Zn on the site of an anion, with the host changing"], "method": "Plane-wave PAW DFT in our DFT code, on a free-standing monolayer that repeats only in its plane, with no symmetry and no vibrations. r²SCAN+rVV10 made 70 rough relaxations in a cell of 36 sites at one k-point, from different sites, remade bonds, random moves and net spins, and from the lowest neutral shapes among 120 relaxations in a learned potential. The search had no starts from the learned potential PET-MAD. In 3,051 other cases its starts gave a neutral form over 0.1 eV (4% of a typical gap) below the other first starts' in 1.0%, and such a form of another defect in 2.4%. That test covered only neutral states. r²SCAN+rVV10 relaxed the lowest few at each charge in the main cell of 108 sites at Γ, and HSE06, which has no dispersion here, relaxed the lowest few of those, and each charge's shape at the next. r²SCAN+rVV10 also tried HSE06's lowest. rev-vdW-DF2 relaxed only r²SCAN+rVV10's lowest, or failing that HSE06's. Each of these three functionals has its own lattice, which is held. Forces were brought under 0.025 eV/Å. The charges from −2 to +2 were tried. The screened hybrid is a single point on HSE06's structure. It is r²SCAN with a share of exact exchange that follows the sheet's calculated screening, from 5% at short range to 100% at long range. Spin–orbit coupling is only in the values that name it, which are single points with any moment along the normal. Each listed charge's lowest state in the main cell was tested by our DFT code's search for lower electronic states. A charged cell is corrected to a lone defect by our own form of the dielectric-slab correction (after Komsa and others, Phys. Rev. X 4, 031044), with r²SCAN+rVV10's static polarisabilities and the far atoms' potentials.", "lab_check_and_known_error": "This kind missed its lab check for levels, sites and ionisation energies, and passed it for the type of doping. The levels were measured by tunnelling in Mo and W dichalcogenides on substrates, while these sheets are free, and are themselves uncertain by 0.1 to 0.35 eV. With spin–orbit shifts added, HSE06's one-electron levels missed 21 measured depths by 0.30 eV on average (14% of the gap, against a mark of 10%), mostly by being shallower, and ordered 87% of clearly different pairs rightly. Its charge transition levels missed 12 by 0.29 eV (15%), the screened hybrid's by 0.27 (14%), and both ordered only 55% rightly. HSE06 had the measured type of doping in 24 of 26 cases, and the site, shape or spin in 10 of 14, some of them measured on thicker crystals, and two hosts' ionisation energies missed by 3% on average. Before doubtful measurements were set aside those were 25 of 29, 10 of 15 and, for three hosts, 6%. No formation energy was checked against a measurement. In r²SCAN+rVV10, and mostly in Mo and W dichalcogenides, a cell about twice as large moved formation energies and levels by 0.02 eV on average (under 1% of the mean energy or gap), though a shallow carrier's can move by 0.2. In that functional VASP repeated 49 formation energies to 0.02 eV on average (0.7% of their mean size), and 99 levels to under 0.01 eV (0.3% of the gap). In 59 cases from across this kind, a search with three times the starts found an HSE06 state that was over 0.1 eV lower (4% of a typical gap) at 10 of 195 charges, by up to 0.85 eV, though at none in a Mo or W dichalcogenide.", "definitions": "A defect counts as named while its guests stay near their sites and no other atom leaves its own by most of a bond. Other defects of the same atoms, such as swaps, weren't searched in full. Charge transition levels are thermodynamic, between the lowest shapes and spins found at each charge, and include the weakly screened energy of charging a sheet in vacuum. Of the band gaps, only the screened hybrid's and G₀W₀'s have that energy too, so a level just beyond another method's edge (a negative depth) can be inside a free sheet's gap. The screened hybrid's depths can be a few tenths of an eV too large, as its gap is mostly wider than G₀W₀'s and lacks spin–orbit coupling. A substrate or a dielectric would narrow the gap, and make donors and acceptors shallower. A carrier spreads over the cell if its mean weight on the outer half of the atoms is over 60% of that on all. A charge that is only such a carrier isn't counted, and a method that doesn't hold a charge has no value for its levels. A defect that is positive at mid-gap acts as a donor, and one that is negative as an acceptor, while a neutral one may still be a deep trap. There two charges are given where a level lies within 0.1 eV, and a neutral defect's spread carrier counts as given up. The screening length is 2π times the in-plane polarisability. One-electron levels are Kohn–Sham eigenvalues above that method's valence band, aligned by the far atoms with no charge correction. They're among the ten bands on either side of the last filled one, less those that spread over the cell. Without spin or spin–orbit coupling each holds two electrons. HSE06's solid reservoirs have r²SCAN+rVV10's cells, which are scaled to its own minimum unless they hold layers, chains or molecules. In a limit that is rich in one of the host's elements, the monolayer sets the other's, and no further compound is considered. A method in which the monolayer is unstable against its elements has no such limits. Heights count from the bent sheet, and nearest atoms are in Å from the defect's middle, with z along the normal. Moments are Hirshfeld's. A small v is a vacancy.", "notes": ["In HSE06 the level to the charge +2 lies well inside the valence band, and isn't listed.", "In HSE06 the charge +1 is stable over less than 0.15 eV, which is within the method's error."], "host_values": {"lattice_constants_Å": {"HSE06": [3.512], "r²SCAN+rVV10": [3.54], "rev-vdW-DF2": [3.538]}, "bonds_in_HSE06_Å": {"Mo–Te": [2.7]}, "band_gap_eV": {"HSE06": 1.57, "screened hybrid": 1.9, "r²SCAN+rVV10": 1.17, "rev-vdW-DF2": 1.11, "r²SCAN+rVV10 with spin–orbit coupling": 1.04, "G₀W₀ from r²SCAN, on HSE06's structure": 1.67}, "valence_band_from_the_vacuum_eV": {"HSE06": -5.22, "screened hybrid": -5.4, "r²SCAN+rVV10": -5.08, "rev-vdW-DF2": -5.08, "r²SCAN+rVV10 with spin–orbit coupling": -4.95}, "static_screening_length_in_r²SCAN+rVV10_Å": 67.6, "carriers_trapped_by_the_perfect_sheet": {"about": "In the same cells and methods, the sheet with no defect was searched for a pair of holes or of electrons that traps itself, from joined atoms and broken bonds, and in HSE06 for a single carrier, from a few distortions. A positive depth means that they are lower trapped than in the band, and a negative one that the state is metastable. No barrier to trapping was calculated, and none of this was checked against a measurement.", "states": [{"carriers": "an electron", "structure_in_HSE06": "No bond is made or broken. The largest moment is 0.78 μB, on Mo.", "transition": "(0/-1)", "below_the_conduction_band_eV": {"HSE06": -0.06, "screened hybrid": 0.02}}, {"carriers": "two electrons", "structure_in_HSE06": "No bond is made or broken. The largest moment is 0.80 μB, on Mo.", "transition": "(0/-2)", "below_the_conduction_band_eV": {"HSE06": -0.33, "screened hybrid": -0.24}}]}, "formation_energy_eV_per_formula_unit": {"HSE06": -1.0, "r²SCAN+rVV10": -0.66, "rev-vdW-DF2": -0.53}}, "formation_energy_when_neutral_eV": {"from hcp Zn and solid Te (P3_121)": {"HSE06": 2.25, "r²SCAN+rVV10": 2.43, "rev-vdW-DF2": 2.28}, "on the two limits": "They are lower bounds, since a guest's own compounds with the host's elements may form first, which can raise them by several eV.", "Mo-rich, with Zn from hcp Zn": {"HSE06": 1.75, "r²SCAN+rVV10": 2.1, "rev-vdW-DF2": 2.02}, "Te-rich, with Zn from hcp Zn": {"HSE06": 2.25, "r²SCAN+rVV10": 2.43, "rev-vdW-DF2": 2.28}}, "charge_with_the_Fermi_level_at_mid_gap": {"HSE06": "0", "screened hybrid": "0", "r²SCAN+rVV10": "0", "rev-vdW-DF2": "0"}, "charges_stable_within_the_gap": {"HSE06": [1, 0, -1], "screened hybrid": [1, 0, -1]}, "charge_transition_levels": [{"transition": "(+1/0)", "from_the_vacuum_eV": {"HSE06": -5.17, "screened hybrid": -5.12, "r²SCAN+rVV10": -5.16, "rev-vdW-DF2": -5.05, "r²SCAN+rVV10 with spin–orbit coupling": -5.13}, "above_the_valence_band_eV": {"HSE06": 0.05, "screened hybrid": 0.28, "r²SCAN+rVV10": -0.08, "rev-vdW-DF2": 0.03, "r²SCAN+rVV10 with spin–orbit coupling": -0.19}, "below_the_conduction_band_eV": {"HSE06": 1.52, "screened hybrid": 1.63, "r²SCAN+rVV10": 1.26, "rev-vdW-DF2": 1.08, "r²SCAN+rVV10 with spin–orbit coupling": 1.22}}, {"transition": "(0/-1)", "from_the_vacuum_eV": {"HSE06": -4.11, "screened hybrid": -4.12, "r²SCAN+rVV10": -4.2, "rev-vdW-DF2": -4.27, "r²SCAN+rVV10 with spin–orbit coupling": -4.18}, "above_the_valence_band_eV": {"HSE06": 1.11, "screened hybrid": 1.28, "r²SCAN+rVV10": 0.88, "rev-vdW-DF2": 0.81, "r²SCAN+rVV10 with spin–orbit coupling": 0.77}, "below_the_conduction_band_eV": {"HSE06": 0.46, "screened hybrid": 0.62, "r²SCAN+rVV10": 0.29, "rev-vdW-DF2": 0.3, "r²SCAN+rVV10 with spin–orbit coupling": 0.27}}, {"transition": "(-1/-2)", "from_the_vacuum_eV": {"HSE06": -3.4, "screened hybrid": -3.4, "r²SCAN+rVV10": -3.47, "rev-vdW-DF2": -3.54, "r²SCAN+rVV10 with spin–orbit coupling": -3.46}, "above_the_valence_band_eV": {"HSE06": 1.82, "screened hybrid": 2.0, "r²SCAN+rVV10": 1.6, "rev-vdW-DF2": 1.54, "r²SCAN+rVV10 with spin–orbit coupling": 1.48}, "below_the_conduction_band_eV": {"HSE06": -0.25, "screened hybrid": -0.1, "r²SCAN+rVV10": -0.43, "rev-vdW-DF2": -0.43, "r²SCAN+rVV10 with spin–orbit coupling": -0.44}, "notes_on_the_results": {"caution": ["In HSE06 and the screened hybrid the perfect sheet's own level for trapped electrons is deeper than this one or within 0.2 eV of it, so in this step the defect holds them little better, if at all."]}}], "agreement_of_the_methods": "HSE06, r²SCAN+rVV10 and rev-vdW-DF2 agree on the sign of the formation energy from the elements, and span 0.18 eV, or 7% of the largest. HSE06, screened hybrid, r²SCAN+rVV10 and rev-vdW-DF2 agree on its charge at mid-gap. From the vacuum, the 4 functionals' (+1/0) levels span 0.12 eV, or 8% of HSE06's gap. From the vacuum, the 4 functionals' (0/-1) levels span 0.16 eV, or 10% of HSE06's gap. From the vacuum, the 4 functionals' (-1/-2) levels span 0.14 eV, or 9% of HSE06's gap.", "states": [{"charge": 1, "method": "HSE06", "net_spin_μB": 1, "structure": "One Zn lies 0.09 Å inwards and 0.14 Å sideways from a site of Te, with 3 Mo at 2.65 (×2) and 2.71 Å.", "largest_moments_μB": ["Mo 0.73", "Mo 0.37", "Mo -0.17", "Zn 0.08", "Mo -0.07", "Mo -0.07", "Mo -0.06"], "Bader_charges_e": ["Zn +0.24"], "one_electron_levels_in_the_gap_eV": {"HSE06": ["0.73: up, empty, 62% on Mo, 29% on Te, 9% on Zn", "0.85: down, empty, 61% on Mo, 29% on Te, 10% on Zn", "0.98: down, empty, 61% on Mo, 28% on Te, 11% on Zn"], "r²SCAN+rVV10 with spin–orbit coupling": ["0.26: empty", "0.37: empty", "0.42: empty"]}, "charge_correction_eV": 0.66, "nearest_atoms": ["Zn 0.00 0.00 1.64", "Mo 0.13 -1.95 -0.13", "Mo -1.61 1.18 -0.10", "Mo 1.77 1.13 -0.08", "Te -1.62 -2.89 1.75", "Te -3.33 0.13 1.74", "Te 3.51 0.11 1.74", "Te 1.83 -2.90 1.76", "Te 1.79 3.10 1.77", "Te -1.63 3.12 1.78", "Te 0.08 0.10 -1.89"], "next_states_found": [{"higher_by_eV": {"HSE06": 0.21}, "net_spin_μB": 3, "structure": "One Zn lies 0.20 Å inwards from a site of Te, with 3 Mo at 2.65 (×2) and 2.68 Å."}]}, {"charge": 0, "method": "HSE06", "net_spin_μB": 2, "structure": "One Zn lies 0.19 Å inwards from a site of Te, with 3 Mo at 2.64 Å.", "largest_moments_μB": ["Mo 0.68", "Mo 0.67", "Mo 0.67", "Zn 0.15", "Mo -0.11", "Mo -0.11", "Mo -0.11"], "Bader_charges_e": ["Zn +0.22"], "one_electron_levels_in_the_gap_eV": {"HSE06": ["1.21 (×2): down, empty, 61% on Mo, 27% on Te, 12% on Zn"], "r²SCAN+rVV10 with spin–orbit coupling": ["0.67 (×2): empty"]}, "nearest_atoms": ["Zn 0.00 0.00 1.54", "Mo 0.00 -2.06 -0.11", "Mo 1.78 1.04 -0.11", "Mo -1.79 1.04 -0.11", "Te 0.00 0.01 -1.85", "Te 3.45 0.01 1.75", "Te -3.46 0.01 1.75", "Te 1.73 -2.99 1.75", "Te 1.73 3.00 1.75", "Te -1.73 -2.99 1.75", "Te -1.73 3.00 1.75"], "next_states_found": [{"higher_by_eV": {"HSE06": 0.15}, "net_spin_μB": 0, "structure": "One Zn lies 0.19 Å inwards from a site of Te, with 3 Mo at 2.61, 2.63 and 2.68 Å. Its moments are opposed (a broken-symmetry state), so this isn't a true gap between multiplets."}, {"higher_by_eV": {"HSE06": 0.26}, "net_spin_μB": 0, "structure": "One Zn lies 0.20 Å inwards and 0.17 Å sideways from a site of Te, with 3 Mo at 2.56 and 2.65 (×2) Å."}]}, {"charge": -1, "method": "HSE06", "net_spin_μB": 1, "structure": "One Zn lies 0.31 Å inwards and 0.10 Å sideways from a site of Te, with 3 Mo at 2.57 and 2.62 (×2) Å.", "largest_moments_μB": ["Mo 0.71", "Mo 0.66", "Mo -0.23", "Mo -0.23", "Mo -0.07", "Mo -0.07", "Zn 0.06"], "Bader_charges_e": ["Zn +0.16"], "one_electron_levels_in_the_gap_eV": {"HSE06": ["0.16: up, filled, 58% on Mo, 34% on Te, 8% on Zn", "0.31: up, filled, 61% on Mo, 28% on Te, 11% on Zn", "0.46: down, filled, 60% on Mo, 27% on Te, 13% on Zn", "1.41: down, empty, 62% on Mo, 27% on Te, 11% on Zn"], "r²SCAN+rVV10 with spin–orbit coupling": ["0.16: filled", "0.24: filled", "0.35: filled", "0.86: empty"]}, "charge_correction_eV": 0.63, "nearest_atoms": ["Zn 0.00 0.00 1.43", "Mo 0.02 -2.05 -0.12", "Mo -1.75 1.20 -0.11", "Mo 1.76 1.20 -0.11", "Te 0.01 0.08 -1.82", "Te -1.71 -2.92 1.76", "Te 1.74 -2.93 1.76", "Te 3.43 0.10 1.73", "Te -3.41 0.11 1.73", "Te 1.71 3.12 1.75", "Te -1.70 3.13 1.76"]}, {"charge": -2, "method": "HSE06", "net_spin_μB": 0, "structure": "One Zn lies 0.43 Å inwards from a site of Te, with 3 Mo at 2.59 Å and 1 Te at 3.09 Å.", "Bader_charges_e": ["Zn +0.15"], "one_electron_levels_in_the_gap_eV": {"HSE06": ["0.13 (×2): filled, 73% on Mo, 25% on Te", "0.58 (×2): filled, 63% on Mo, 26% on Te, 11% on Zn"], "r²SCAN+rVV10 with spin–orbit coupling": ["0.52 (×4): filled"]}, "charge_correction_eV": 2.58, "nearest_atoms": ["Zn 0.00 0.00 1.31", "Mo 0.00 -2.15 -0.13", "Mo 1.86 1.08 -0.13", "Mo -1.86 1.08 -0.13", "Te 0.00 0.01 -1.79", "Te 3.46 0.00 1.74", "Te -1.72 3.00 1.74", "Te -1.73 -2.99 1.74", "Te -3.46 0.00 1.74", "Te 1.73 -2.99 1.74", "Te 1.73 3.00 1.74"]}], "lowest_neutral_shapes_of_the_search": [{"method": "r²SCAN+rVV10, roughly, in the small cell", "above_the_lowest_eV": 0.0, "net_spin_μB": 2, "structure": "One Zn lies 0.26 Å inwards from a site of Te, with 3 Mo at 2.62 Å."}, {"method": "r²SCAN+rVV10, roughly, in the small cell", "above_the_lowest_eV": 0.15, "net_spin_μB": 0, "structure": "One Zn lies 0.32 Å inwards and 0.24 Å sideways from a site of Te, with 3 Mo at 2.53, 2.61 and 2.67 Å."}, {"method": "r²SCAN+rVV10, roughly, in the small cell", "above_the_lowest_eV": 1.75, "net_spin_μB": 0, "structure": "One Mo lies 0.07 Å from the sheet's middle plane, in a hollow, with 2 Mo at 2.61 Å, 6 Te at 2.70 (×4) and 2.86 (×2) Å and 1 Zn at 2.84 Å. One Zn lies 0.56 Å along the normal and 1.17 Å sideways from a site of Mo, with 3 Mo at 2.73 (×2) and 2.84 Å and 1 Te at 2.82 Å. From it, that site's other neighbours are 4 Te at 3.22 (×2) and 3.69 (×2) Å. A site of Te is empty, and around it Mo–Mo is 3.32 Å, against 3.54 Å in the perfect sheet. Those two sites are 2.72 Å apart."}, {"method": "r²SCAN+rVV10, roughly, in the small cell", "above_the_lowest_eV": 2.07, "net_spin_μB": 0, "structure": "One Mo lies 0.34 Å along the normal and 1.32 Å sideways from a site of Mo, with 2 Mo at 2.59 and 2.80 Å, 1 Zn at 2.61 Å and 6 Te at 2.70, 2.73 (×2), 2.91, 3.05 and 3.31 Å. From it, that site's other neighbours are 1 Te at 4.32 Å. One Zn lies 0.08 Å outwards and 0.51 Å sideways from a site of Te, with 3 Mo at 2.61 (×2) and 2.72 Å and 1 Te at 2.98 Å. Those two sites are 2.72 Å apart."}], "run_times": ["r²SCAN+rVV10 single point in our DFT code (36 atoms): 14 s on 4 vCPUs (AMD EPYC).", "r²SCAN+rVV10 rough relaxations of the search, up to eight in turn, in our DFT code, 16 runs (36 atoms): 53 to 1,037 s each on 4 vCPUs (AMD EPYC 9755).", "relaxations with a learned potential, and not DFT (36 atoms): 2 s on one shared H100.", "r²SCAN+rVV10 single point in our DFT code, 7 runs (108 atoms): 43 to 243 s each on 16 vCPUs (AMD EPYC, AMD EPYC 9755, Intel Xeon 6975P-C).", "r²SCAN+rVV10 relaxation in our DFT code, 9 runs (108 atoms): 139 to 542 s each on 16 vCPUs (AMD EPYC 9755).", "HSE06 single point in our DFT code (108 atoms): 14 s on one H100.", "HSE06 relaxation in our DFT code, 11 runs (108 atoms): 14 to 42 s each on one H100.", "HSE06 search for a lower electronic state in our DFT code, 5 runs (108 atoms): 52 to 112 s each on one H100.", "r²SCAN+rVV10 search for a lower electronic state in our DFT code, 6 runs (108 atoms): 637 to 1,868 s each on 16 vCPUs (AMD EPYC 9755, Intel Xeon Platinum 8488C).", "screened hybrid single point in our DFT code (108 atoms): 31 s on one H200.", "screened hybrid single point with a search for a lower electronic state in our DFT code, 5 runs (108 atoms): 52 to 170 s each on one H100.", "rev-vdW-DF2 single point in our DFT code (108 atoms): 26 s on 16 vCPUs (AMD EPYC).", "rev-vdW-DF2 relaxation with a search for a lower electronic state in our DFT code, 5 runs (108 atoms): 120 to 504 s each on 16 vCPUs (AMD EPYC 9755, Intel Xeon 6975P-C).", "r²SCAN+rVV10 spin–orbit single point in our DFT code (108 atoms): 15 s on one H200.", "r²SCAN+rVV10 spin–orbit single point with a search for a lower electronic state in our DFT code, 5 runs (108 atoms): 23 to 95 s each on one H100."]}